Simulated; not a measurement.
{"formula": "Ac2SnBr8", "space_group": "C2/m", "property": "spin–orbit splittings at the band edges", "method": {"name": "r²SCAN with spin–orbit coupling", "program": "dft", "known_error": "In our tests on 11 semiconductors with no atom heavier than tellurium, r²SCAN's split-off energies were typically 5% under the measured ones (in Carrier and Wei, arXiv:cond-mat/0403409), while its gaps are usually too narrow, and its spin splittings have had only one test against measurement (Sakano et al., arXiv:1205.3005)."}, "notes": ["The bands, and so the gap, were made self-consistent with spin–orbit coupling, with no atom moved.", "The crystal has an inversion, which with time reversal keeps every level twofold, so no band's spins are split.", "Coordinates of k are in the reciprocal axes of the conventional cell.", "The remaining notes are on the crystal's structure and ground state.", "The gap of a halide in r²SCAN+rVV10 is typically 25 to 35% too narrow, by our tests."], "values": {"r²SCAN_gap_without_the_coupling_eV": 2.88, "r²SCAN_gap_with_the_coupling_eV": 2.81, "valence_top_at": "zone-boundary point k = (0.5, 0.5, 0.5)", "conduction_bottom_at": "Γ", "valence_spin_splitting_meV": 0, "valence_spin_splitting_coefficient_α_eV_Å": 0, "conduction_spin_splitting_meV": 0, "conduction_spin_splitting_coefficient_α_eV_Å": 0}, "structure": {"cell": {"a": 21.587, "b": 4.45, "c": 7.764, "beta": 89.84}, "sites": [["Ac", "4i", 0.3396, 0, 0.6761], ["Sn", "2a", 0, 0, 0], ["Br", "4i", 0.105, 0, 0.5412], ["Br", "4i", 0.139, 0, 0.0309], ["Br", "4i", 0.2667, 0, 0.3105], ["Br", "4i", 0.4847, 0, 0.7496]], "relaxed_in": "r²SCAN+rVV10", "starting_structure": "a calculated one from the Alexandria database"}, "ground_state": {"method": "r²SCAN+rVV10", "program": "dft", "energy_above_hull_meV_per_atom": 60, "magnetic_order": "none"}, "notes_on_the_results": {"notes": ["Without the coupling, neither edge is a threefold level that lies clear of the other bands, so no split-off energy is given."]}, "run_times": {"this_property": ["r²SCAN single point, 2 runs (11 atoms): 17 s (30 k-points) and 50 s (135 k-points) on 4 vCPUs (Intel Xeon).", "r²SCAN single point with band energies (11 atoms, 30 k-points, bands at 63 k-points): 6 s on 16 vCPUs (AMD EPYC).", "r²SCAN single point with band energies (11 atoms, 30 k-points, bands at 27 k-points): 40 s on 4 vCPUs (Intel Xeon).", "r²SCAN+SOC single point with band energies (11 atoms, 30 k-points, with a search for the band edges over many further k-points): 3.9 min on 16 vCPUs (AMD EPYC).", "Together these used 72 vCPU-minutes."]}}